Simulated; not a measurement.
{"material": "amorphous SiO₂/largely crystalline HfO₂ with an oxide layer of 75% Tc and 25% Be", "family": "dipole layers between amorphous silica and largely crystalline hafnia", "design": {"dopant": "Be", "codopant": "Tc", "share": 75}, "added_cations_1e14_per_cm2": {"Be": 1.81, "Tc": 5.44}, "method": "Learned potentials made this structure. NEP89 quenched the two films, and PET-MAD relaxed them, and then, with every mass set to 25 u, melted the middle of the stack at 5000 K, held it at 3200 K for 4.5 ps, cooled it to 1400 K in 9 ps and then to 100 K, and relaxed it. r²SCAN at 500 eV (PAW, Γ point, dipole correction) then relaxed it for up to 12 steps, towards 0.12 eV/Å. Atoms tagged 0 stayed where the potentials put them, and those tagged 2 moved as one body. The undoped stacks' and crystalline oxides' values were calculated beforehand in the DFT code, with the same PAW files. A threshold shift is the vacuum step of a blank, which is the same stack with a layer of HfO₂, less this stack's. In trials with Tc alone, no chain of bonds joined the silica to the hafnia in 8 of 11 cells. The shift of such a cell is that of two separate faces with the oxide between them, and not of a bonded gate stack.", "check_against_measurements": "This method missed its check: for six elements, differences between mean shifts were 0.32 V off, where 0.25 was allowed and predicting no change gives 0.44. That supports a large change's direction, and not its size. The other quantities are unchecked. No measured shift was compared for Be. No measured shift was compared for Tc.", "limits": "There is no silicon channel, gate metal or fixed charge, and the layer was put at the interface by hand. The potentials have no explicit long-range electrostatics. PET-MAD's energies favour large dipoles more than r²SCAN's do, so it probably exaggerates differences between layers. The slab's free faces can set its gap. The melt's height is fixed by an assumed volume for each oxide, which the added thickness mostly repeats.", "note": "This is one small glass. Its step scatters from glass to glass by 0.6 to 1.2 V, depending on the layer, so only the mean of many is a prediction. A state's shares are as the DFT code divides it among the atoms, and another division would give other shares.", "zero_of_the_shifts": "The blank only adds HfO₂ to HfO₂, which should shift nothing, yet its vacuum step lies 0.26 ± 0.05 V from that of the stack with no layer, for an unknown cause. So the zero of these shifts is unsure by about that much, and those from the blank were mostly more negative than the measured ones.", "r2SCAN": {"vacuum_step_hafnia_less_silica_eV": -2.625, "slab_gap_eV": 1.108, "highest_filled_state_shares": {"O": 0.97, "Si": 0.03, "Hf": 0.0, "Tc": 0.0, "Be": 0.0}, "lowest_empty_state_shares": {"O": 0.47, "Si": 0.0, "Hf": 0.03, "Tc": 0.5, "Be": 0.0}, "threshold_shift_V": 0.948, "largest_force_left_eV_per_angstrom": 0.309, "dopants": {"Be": {"effective_coordination_number": 3.09, "oxygen_bond_angstrom": 1.598, "share_of_its_oxygens_on_Si": 0.0, "share_of_its_oxygens_on_Hf": 0.86}, "Tc": {"effective_coordination_number": 3.92, "oxygen_bond_angstrom": 1.722, "share_of_its_oxygens_on_Si": 0.0, "share_of_its_oxygens_on_Hf": 0.48}}, "Si_O_Si_bridges": 48, "oxygens_on_one_Si": 0, "O_O_bonds": 0}, "structure_from_the_learned_potentials": {"cell_angstrom": [10.5, 10.5, 31.0], "elements": "O O O O Si O O Si Si Si O O Si O O O O Si Si O O O O O Si Si O Si O O O O O Si Si Si O Si Si Si Si O O O O O O Si O O O O O O O O O O Si Si Si O O Si O O Si O O O Si O O O Hf O O Hf O O O Hf O O Hf O Hf Hf O O O O Hf Hf Hf O O O Hf Hf O O O O O O O Hf Hf Hf Hf O O Hf Hf O O O O Hf O O Hf Hf O Hf O Hf O O O Hf O O O O O O Hf O O O O O O Tc O Tc Be O O O Tc O O O Tc Tc O O O O O O Tc O O O O O O O O Be O", "tags": "0100101111100111011011101001101010000000011100100110101000010000011011102121121212222122211211122112222222111111122211111211211212121212222212111111111111111111111111111111111", "positions_angstrom": [[6.782, 2.084, 7.338], [9.477, 8.414, 10.394], [2.41, 1.189, 8.135], [6.141, 0.869, 5.098], [1.212, 6.456, 11.866], [6.708, 7.78, 6.366], [5.399, 7.352, 12.136], [10.455, 0.911, 11.344], [10.331, 5.288, 9.616], [6.56, 8.412, 11.679], [2.471, 3.143, 11.744], [4.824, 8.987, 5.219], [7.979, 6.825, 6.784], [4.936, 2.061, 11.809], [4.543, 6.108, 9.891], [0.896, 6.334, 10.271], [10.348, 5.186, 8.02], [2.479, 0.317, 9.535], [8.422, 7.404, 9.69], [9.706, 1.882, 7.74], [1.374, 0.808, 10.582], [7.994, 8.406, 12.509], [8.849, 5.862, 10.059], [5.014, 4.557, 7.535], [5.257, 0.709, 10.944], [10.426, 5.354, 6.404], [1.465, 5.712, 5.952], [0.908, 3.564, 11.723], [2.179, 9.285, 9.126], [2.702, 5.34, 8.23], [0.236, 3.853, 10.253], [10.083, 3.88, 5.848], [0.046, 2.275, 12.242], [9.359, 0.531, 8.574], [7.016, 2.098, 5.725], [4.957, 0.007, 5.826], [5.346, 5.989, 5.276], [6.513, 0.741, 8.195], [1.21, 9.049, 7.858], [5.143, 7.518, 5.886], [9.977, 2.309, 6.194], [6.953, 7.872, 10.183], [10.061, 10.148, 12.281], [0.825, 4.991, 12.529], [9.336, 6.486, 5.909], [7.905, 10.429, 8.213], [3.875, 0.252, 10.283], [2.366, 6.455, 7.103], [0.948, 1.643, 5.859], [5.951, 9.938, 11.699], [6.189, 1.152, 9.704], [7.331, 5.355, 6.974], [0.228, 7.589, 12.527], [8.602, 1.874, 5.385], [4.09, 3.557, 9.763], [1.222, 7.476, 7.648], [6.362, 3.542, 5.325], [3.753, 7.246, 6.749], [2.174, 0.802, 6.539], [4.336, 6.271, 11.525], [5.979, 4.816, 6.254], [10.334, 9.829, 8.133], [5.356, 10.391, 7.424], [4.13, 4.898, 8.851], [1.809, 9.721, 6.511], [2.818, 6.739, 11.954], [4.035, 3.36, 11.392], [3.577, 0.885, 5.718], [9.366, 0.947, 10.137], [4.565, 4.741, 12.084], [9.562, 8.628, 12.011], [8.545, 7.534, 8.104], [7.673, 5.523, 24.076], [6.261, 4.321, 21.741], [2.422, 6.642, 24.372], [2.408, 7.033, 22.279], [2.083, 1.379, 18.69], [9.424, 1.39, 24.373], [2.465, 9.612, 22.065], [7.671, 8.049, 23.883], [9.46, 3.997, 21.915], [4.172, 4.058, 25.472], [4.163, 2.802, 23.889], [5.922, 8.014, 25.835], [2.421, 1.393, 24.374], [4.787, 7.474, 19.972], [5.924, 6.64, 24.367], [4.171, 9.307, 25.47], [2.424, 5.208, 25.902], [8.16, 10.42, 16.346], [9.964, 4.415, 19.445], [0.669, 8.048, 23.886], [7.43, 8.41, 21.819], [2.226, 0.63, 20.692], [4.373, 3.215, 21.797], [5.925, 5.206, 25.896], [0.67, 2.799, 23.891], [5.754, 9.567, 21.752], [5.907, 0.595, 20.362], [5.923, 1.391, 24.372], [9.423, 2.763, 25.844], [2.419, 8.015, 25.842], [5.922, 10.455, 25.899], [2.423, 10.457, 25.9], [4.171, 0.276, 24.08], [7.671, 2.799, 23.888], [4.0, 4.791, 20.596], [0.39, 2.516, 18.724], [7.704, 2.984, 21.864], [9.302, 0.371, 20.518], [3.982, 8.231, 21.719], [5.857, 6.993, 22.279], [5.671, 0.676, 15.492], [0.672, 9.304, 25.471], [7.673, 9.303, 25.469], [9.423, 10.453, 25.9], [0.452, 9.523, 14.978], [6.078, 6.5, 15.864], [7.624, 9.657, 19.977], [4.244, 4.027, 18.637], [9.694, 6.568, 22.191], [7.673, 0.274, 24.082], [3.816, 0.752, 17.761], [5.902, 5.898, 20.414], [9.421, 8.012, 25.838], [0.77, 8.323, 21.707], [7.645, 1.75, 20.32], [7.674, 4.057, 25.468], [5.89, 1.736, 22.21], [9.421, 5.206, 25.898], [7.432, 2.536, 16.563], [0.673, 4.055, 25.475], [1.388, 4.806, 21.346], [5.921, 2.766, 25.84], [9.306, 9.197, 21.905], [0.673, 0.272, 24.081], [0.674, 5.521, 24.082], [2.421, 2.766, 25.845], [9.424, 6.64, 24.369], [4.164, 8.051, 23.886], [9.338, 1.526, 22.3], [4.171, 5.525, 24.081], [4.297, 8.941, 17.717], [1.827, 8.135, 17.491], [7.59, 7.128, 20.248], [2.109, 9.705, 14.777], [2.275, 4.68, 15.401], [1.269, 4.648, 16.731], [10.498, 2.713, 22.136], [9.636, 1.097, 18.66], [0.281, 6.961, 20.082], [5.97, 0.576, 18.225], [6.882, 0.953, 16.644], [0.141, 3.295, 16.703], [2.8, 0.168, 16.169], [0.424, 6.08, 16.837], [3.202, 7.781, 18.386], [10.419, 5.404, 20.857], [0.601, 9.945, 20.379], [2.502, 8.163, 19.981], [8.288, 5.267, 16.953], [0.59, 2.145, 20.729], [7.69, 7.993, 17.701], [3.978, 0.002, 19.84], [7.663, 6.731, 16.394], [2.838, 8.184, 14.705], [8.608, 7.246, 15.102], [2.393, 0.022, 13.326], [2.798, 1.901, 22.115], [5.964, 4.901, 18.718], [3.569, 6.125, 17.952], [4.241, 2.584, 17.286], [2.039, 4.142, 18.291], [7.646, 8.268, 19.16], [4.735, 2.425, 19.967]]}, "structure_after_r2SCAN": {"cell_angstrom": [10.5, 10.5, 31.0], "elements": "O O O O Si O O Si Si Si O O Si O O O O Si Si O O O O O Si Si O Si O O O O O Si Si Si O Si Si Si Si O O O O O O Si O O O O O O O O O O Si Si Si O O Si O O Si O O O Si O O O Hf O O Hf O O O Hf O O Hf O Hf Hf O O O O Hf Hf Hf O O O Hf Hf O O O O O O O Hf Hf Hf Hf O O Hf Hf O O O O Hf O O Hf Hf O Hf O Hf O O O Hf O O O O O O Hf O O O O O O Tc O Tc Be O O O Tc O O O Tc Tc O O O O O O Tc O O O O O O O O Be O", "tags": "0100101111100111011011101001101010000000011100100110101000010000011011102121121212222122211211122112222222111111122211111211211212121212222212111111111111111111111111111111111", "positions_angstrom": [[6.782, 2.084, 7.338], [9.486, 8.417, 10.391], [2.41, 1.189, 8.135], [6.141, 0.869, 5.098], [1.219, 6.438, 11.853], [6.708, 7.78, 6.366], [5.41, 7.346, 12.133], [10.464, 0.898, 11.341], [10.328, 5.279, 9.611], [6.567, 8.412, 11.67], [2.478, 3.133, 11.738], [4.824, 8.987, 5.219], [7.979, 6.825, 6.784], [4.942, 2.061, 11.812], [4.542, 6.108, 9.893], [0.906, 6.312, 10.266], [10.348, 5.186, 8.02], [2.485, 0.313, 9.529], [8.433, 7.403, 9.686], [9.706, 1.882, 7.74], [1.385, 0.797, 10.589], [8.003, 8.409, 12.506], [8.857, 5.864, 10.069], [5.014, 4.557, 7.535], [5.26, 0.709, 10.939], [10.426, 5.354, 6.404], [1.465, 5.712, 5.952], [0.914, 3.55, 11.706], [2.185, 9.283, 9.123], [2.702, 5.34, 8.23], [0.237, 3.842, 10.247], [10.083, 3.88, 5.848], [0.061, 2.262, 12.244], [9.359, 0.531, 8.574], [7.016, 2.098, 5.725], [4.957, 0.007, 5.826], [5.346, 5.989, 5.276], [6.513, 0.741, 8.195], [1.21, 9.049, 7.858], [5.143, 7.518, 5.886], [9.977, 2.309, 6.194], [6.965, 7.873, 10.183], [10.09, 10.134, 12.295], [0.84, 4.973, 12.527], [9.336, 6.486, 5.909], [7.905, 10.429, 8.213], [3.88, 0.257, 10.281], [2.366, 6.455, 7.103], [0.948, 1.643, 5.859], [5.954, 9.936, 11.698], [6.193, 1.155, 9.706], [7.331, 5.355, 6.974], [0.239, 7.574, 12.511], [8.602, 1.874, 5.385], [4.087, 3.558, 9.765], [1.222, 7.476, 7.648], [6.362, 3.542, 5.325], [3.753, 7.246, 6.749], [2.174, 0.802, 6.539], [4.341, 6.268, 11.522], [5.979, 4.816, 6.254], [10.334, 9.829, 8.133], [5.356, 10.391, 7.424], [4.13, 4.898, 8.851], [1.809, 9.721, 6.511], [2.823, 6.731, 11.958], [4.042, 3.36, 11.388], [3.577, 0.885, 5.718], [9.369, 0.936, 10.145], [4.567, 4.74, 12.088], [9.576, 8.619, 12.003], [8.545, 7.534, 8.104], [8.299, 5.378, 23.942], [6.871, 4.156, 21.608], [3.048, 6.497, 24.239], [3.036, 6.886, 22.155], [2.718, 1.214, 18.558], [10.05, 1.246, 24.24], [3.088, 9.471, 21.938], [8.297, 7.904, 23.75], [10.063, 3.842, 21.722], [4.798, 3.914, 25.339], [4.789, 2.657, 23.756], [6.548, 7.87, 25.702], [3.047, 1.248, 24.24], [5.382, 7.3, 19.829], [6.55, 6.496, 24.234], [4.797, 9.163, 25.337], [3.05, 5.063, 25.768], [8.532, 10.138, 15.99], [10.66, 4.251, 19.278], [1.295, 7.904, 23.752], [8.056, 8.22, 21.672], [2.856, 0.493, 20.547], [4.981, 3.054, 21.667], [6.551, 5.062, 25.762], [1.296, 2.654, 23.758], [6.383, 9.394, 21.627], [6.504, 0.416, 20.226], [6.549, 1.246, 24.238], [10.049, 2.618, 25.71], [3.045, 7.87, 25.708], [6.548, 10.31, 25.765], [3.049, 10.312, 25.766], [4.797, 0.131, 23.946], [8.297, 2.654, 23.754], [4.592, 4.603, 20.435], [1.027, 2.317, 18.522], [8.302, 2.807, 21.731], [9.904, 0.191, 20.362], [4.606, 8.098, 21.572], [6.476, 6.824, 22.139], [5.859, 0.277, 15.548], [1.298, 9.159, 25.337], [8.299, 9.158, 25.335], [10.049, 10.309, 25.767], [0.827, 9.221, 15.036], [6.74, 5.865, 15.86], [8.234, 9.458, 19.838], [4.891, 3.794, 18.482], [10.311, 6.388, 22.055], [8.299, 0.129, 23.948], [4.388, 0.484, 17.549], [6.495, 5.711, 20.27], [10.047, 7.867, 25.705], [1.418, 8.184, 21.577], [8.254, 1.566, 20.191], [8.3, 3.912, 25.335], [6.514, 1.572, 22.088], [10.047, 5.061, 25.764], [7.8, 2.228, 16.175], [1.299, 3.911, 25.341], [1.988, 4.685, 21.23], [6.547, 2.622, 25.706], [9.928, 9.022, 21.759], [1.299, 0.128, 23.947], [1.3, 5.376, 23.948], [3.047, 2.621, 25.712], [10.05, 6.495, 24.235], [4.79, 7.906, 23.752], [9.966, 1.374, 22.151], [4.797, 5.38, 23.947], [4.679, 8.725, 17.543], [2.286, 7.539, 17.489], [8.192, 6.933, 20.097], [2.466, 9.466, 14.768], [3.026, 3.618, 14.955], [1.97, 4.057, 16.164], [11.085, 2.552, 21.927], [10.266, 0.906, 18.517], [0.886, 6.804, 19.937], [6.607, 0.355, 18.106], [7.288, 0.658, 16.421], [0.702, 2.863, 16.449], [3.105, 0.038, 16.104], [1.357, 5.566, 15.809], [3.752, 7.468, 18.287], [11.026, 5.255, 20.682], [1.23, 9.806, 20.267], [3.096, 7.98, 19.884], [9.184, 5.244, 17.018], [1.209, 2.008, 20.548], [8.001, 7.82, 17.556], [4.592, -0.205, 19.702], [8.238, 6.476, 16.343], [3.28, 7.988, 14.8], [9.034, 7.088, 15.002], [2.691, -0.291, 13.274], [3.4, 1.749, 21.992], [6.633, 4.602, 18.65], [4.339, 5.88, 17.866], [4.896, 2.32, 17.181], [2.675, 3.934, 17.828], [8.178, 8.074, 19.01], [5.329, 2.222, 19.875]]}, "run_times": ["melt and quench of 2 cells with the learned potential PET-MAD, 64 runs (175 atoms): 2,237 to 7,540 s each on 4 vCPUs (AMD EPYC, Intel Xeon).", "r²SCAN relaxation, 126 runs (175 atoms): 213 to 1,659 s each on 16 vCPUs (AMD EPYC, Intel Xeon).", "HSE06 single point, 3 runs (175 atoms): 982 to 1,616 s each on 16 vCPUs (AMD EPYC, Intel Xeon)."]}